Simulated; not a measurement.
{"formula": "SrIn2I4", "space_group": "C2/m", "property": "Bader charges", "method": {"name": "r²SCAN+rVV10, with Bader's analysis of the density", "program": "our DFT code", "known_error": "In our tests on over 100 crystals, our DFT code's and VASP's mean charges of an element differed by 0.01 e in the median, and by about 0.3 e at most, in perchlorates, where our DFT code's match a calculation with all the electrons."}, "notes": ["A Bader charge is not an oxidation state: in a salt it's usually smaller, and in an alloy it also counts how the atoms share the space.", "Our own script averages the atoms' charges, and gives any maximum of the density on a bond between two like atoms of a non-metal or metalloid to those atoms.", "The values leave out spin–orbit coupling.", "The remaining notes are on the crystal's structure and ground state.", "The gap of a halide in r²SCAN+rVV10 is typically 25 to 35% too narrow, by our tests."], "structure": {"cell": {"a": 15.243, "b": 4.735, "c": 10.354, "beta": 128.53}, "sites": [["Sr", "2a", 0, 0, 0], ["In", "4i", 0.4108, 0, 0.302], ["I", "4i", 0.0856, 0, 0.3746], ["I", "4i", 0.324, 0, 0.9203]], "relaxed_in": "r²SCAN+rVV10", "starting_structure": "a calculated one from the Alexandria database"}, "values": {"mean_charges_e": {"Sr": 1.53, "In": 0.61, "I": -0.69}, "mean_basin_volumes_Å3": {"Sr": 20.3, "In": 31.1, "I": 52.4}}, "ground_state": {"method": "r²SCAN+rVV10", "program": "our DFT code", "energy_above_hull_meV_per_atom": 40, "magnetic_order": "none"}, "run_times": {"this_property": ["Our DFT code, r²SCAN+rVV10 single point with Bader charges (7 atoms, 144 k-points): 42 s on 4 vCPUs (Intel Xeon)."]}}